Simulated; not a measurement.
{"material": "RuAl(110) on BaF₂(110) (fluorite structure)", "family": "metal films on oxides and halides", "design": {"metal": "RuAl(110)", "substrate": "BaF2(110)"}, "interface": "RuAl(110) on BaF₂(110) (fluorite structure)", "metal_structure": "caesium chloride", "model": "A clean film on a clean face, at 0 K. It is strained to a common cell with at least six of its atoms to a layer, and never to a smaller one or a multiple of that, even where the two lattices match, so it usually meets the face at many different sites. The work of adhesion is the work to part them, or twice the metal's surface energy if that is less. The contact angle follows from it by the Young–Dupré equation.", "method": "r²SCAN+rVV10 with PAW at 450 eV, in the DFT code. The learned potential PET-MAD searched for the face's reconstruction and the film's placing, and DFT relaxed the lowest that it found, with the ceramic's lower half held and the film's outer layers rigid. There is no dipole correction. Each material's crystal and surface energy, and an insulator's band edges, were calculated once beforehand, and aren't among this design's timed runs.", "check_against_measurements": {"summary": "The work of adhesion was compared with published wetting, mostly read at second hand (Harding 1970, Ogino 1973, Li 1992, Gladkikh 2015, and others). Nearly all is of liquid drops, whose works were divided by 0.78, the median ratio of the liquids' measured tensions to the calculated surface energies. On 46 pairs, changes were 0.73 J/m² off, against 0.84 for predicting none, but changes of substrate alone were no better than predicting none, and Fe, Co and Ni on silica came out about 1 J/m² too low. So the least change is supported only for a change of metal. A single contact angle, fitted to all pairs, does better, at 0.60. Pairs that reacted in the laboratory were left out, though some are allowed here, such as Ti on MgO. The angle was not scored, and the height and the barrier are unchecked. Three pairs that were found later, on Y₂O₃ and BaTiO₃, were missed by 0.4 to 0.6 J/m², and leave those figures nearly as they are. Only 16 of the listed crystals were compared, so the rest are unchecked, as are films of Sb, Bi and compounds.", "properties": {"work of adhesion": {"bar": "missed, with an error in a change of 0.73 J/m² where at most 0.45 was allowed, and 73% of signs right where 80% were needed", "least_change_taken_as_resolved": "0.8 J/m²"}}, "failed": {"a work of adhesion's change between two substrates": "an error in a change of 0.68 J/m², against a bar of 0.45 and 0.60 for predicting no change"}}, "warnings": ["The film is perfectly ordered, and none of its elements is let gather at a face. Its contact angle is only formal."], "work_of_adhesion_J_per_m2": 0.48, "work_to_part_J_per_m2": 0.48, "work_to_part_before_sides_relax_J_per_m2": 0.99, "work_to_part_by_PET_MAD_J_per_m2": 0.28, "given_back_as_sides_relax_J_per_m2": {"film": 0.25, "ceramic": 0.26}, "contact_angle_degrees": 145, "metal_surface_energy_J_per_m2": 2.7, "ceramic_surface_energy_mean_of_both_faces_J_per_m2": 0.6, "first_layer_above_highest_ceramic_atom_angstrom": 2.41, "first_layer_to_nearest_ceramic_atom": {"Al–F": {"least_angstrom": 1.81, "mean_angstrom": 3.26, "film_atoms": 9, "film_atoms_near_the_least": 2, "near_means_within_angstrom": 0.35}, "Al–Ba": {"least_angstrom": 3.51, "mean_angstrom": 3.84, "film_atoms": 9, "film_atoms_near_the_least": 6, "near_means_within_angstrom": 0.35}, "Ru–F": {"least_angstrom": 2.28, "mean_angstrom": 3.49, "film_atoms": 9, "film_atoms_near_the_least": 1, "near_means_within_angstrom": 0.35}, "Ru–Ba": {"least_angstrom": 3.47, "mean_angstrom": 3.92, "film_atoms": 9, "film_atoms_near_the_least": 5, "near_means_within_angstrom": 0.35}}, "in_the_top_angstrom_of_a_cell_of_the_bare_face": "2 F and 1 Ba", "area_angstrom2": 107.4, "film_principal_strains": [-0.0244, -0.0244], "angle_as_laid_between_film_shortest_in_plane_bond_and_face_shortest_repeat_degrees": 15.8, "k_mesh": [3, 2, 1], "electron_barrier_with_HSE06_edges_eV": 3.45, "ceramic_HSE06_gap_on_its_mesh_eV": 8.87, "barrier_range_over_the_middle_atoms_eV": 0.76, "barrier_definition": "The bulk's HSE06 conduction edge, lined up on the electrostatic potential at the slab's middle atoms, less the slab's r²SCAN+rVV10 Fermi level. The range is the span of those atoms' line-ups. That span is between single sites of a thin, relaxed slab, and isn't the mean's error. In 173 test designs the innermost atoms alone moved the mean by at most about 0.25 eV.", "bulk_HSE06_and_r2SCAN_edges_seconds_on_16_CPUs": 5, "crystals": ["RuAl is indexed in Pm-3m, with a = 2.977 Å, as DFT relaxed it. It started from the Crystallography Open Database's entry 1527371, which PET-MAD relaxed first."], "structure_relaxed_by_PET_MAD": {"cell_angstrom": [[8.714, 0.0, 0.0], [0.0, 12.323, 0.0], [0.0, 0.0, 27.067]], "elements": ["F", "F", "F", "F", "Ba", "Ba", "Ba", "Ba", "F", "F", "F", "F", "F", "F", "F", "F", "Ba", "Ba", "Ba", "Ba", "F", "F", "F", "F", "F", "F", "F", "F", "Ba", "Ba", "Ba", "Ba", "F", "F", "F", "F", "F", "F", "F", "F", "Ba", "Ba", "Ba", "Ba", "F", "F", "F", "F", "Al", "Al", "Al", "Al", "Al", "Al", "Al", "Al", "Al", "Ru", "Ru", "Ru", "Ru", "Ru", "Ru", "Ru", "Ru", "Ru", "Al", "Al", "Al", "Al", "Al", "Al", "Al", "Al", "Al", "Ru", "Ru", "Ru", "Ru", "Ru", "Ru", "Ru", "Ru", "Ru", "Al", "Al", "Al", "Al", "Al", "Al", "Al", "Al", "Al", "Ru", "Ru", "Ru", "Ru", "Ru", "Ru", "Ru", "Ru", "Ru", "Al", "Al", "Al", "Al", "Al", "Al", "Al", "Al", "Al", "Ru", "Ru", "Ru", "Ru", "Ru", "Ru", "Ru", "Ru", "Ru"], "positions_angstrom": [[2.179, 1.425, 5.513], [2.179, 7.587, 5.513], [6.536, 1.425, 5.513], [6.536, 7.587, 5.513], [8.713, 0.0, 5.547], [8.713, 6.162, 5.547], [4.356, 0.0, 5.547], [4.356, 6.162, 5.547], [2.181, 4.732, 5.5], [2.181, 10.894, 5.5], [6.537, 4.732, 5.5], [6.537, 10.894, 5.5], [0.0, 4.621, 7.596], [0.0, 10.783, 7.596], [4.357, 4.621, 7.596], [4.357, 10.783, 7.596], [2.178, 3.081, 7.596], [2.178, 9.242, 7.596], [6.535, 3.081, 7.596], [6.535, 9.242, 7.596], [0.0, 1.54, 7.596], [0.0, 7.702, 7.596], [4.357, 1.54, 7.596], [4.357, 7.702, 7.596], [2.285, 1.528, 9.81], [2.065, 7.732, 9.871], [6.414, 1.562, 9.899], [6.614, 7.698, 9.868], [-0.019, 0.015, 9.82], [0.018, 6.174, 9.791], [4.348, -0.045, 9.783], [4.36, 6.179, 9.848], [2.12, 4.635, 9.845], [2.178, 10.809, 9.774], [6.68, 4.617, 9.895], [6.481, 10.8, 9.758], [9.148, 4.828, 12.642], [8.611, 10.608, 11.746], [4.452, 4.444, 11.745], [4.281, 10.842, 11.983], [2.344, 3.027, 11.914], [2.149, 9.366, 11.945], [6.585, 3.065, 12.009], [6.349, 9.333, 11.916], [0.074, 1.882, 11.648], [-0.156, 7.837, 12.689], [4.401, 1.697, 12.801], [4.25, 7.862, 11.793], [10.409, 14.655, 15.275], [6.518, 13.262, 15.255], [11.387, 11.93, 15.216], [9.349, 17.323, 14.441], [5.534, 16.09, 15.297], [8.5, 20.153, 14.501], [13.321, 18.765, 15.226], [7.522, 22.869, 15.229], [12.353, 21.422, 15.264], [12.836, 13.997, 14.998], [8.952, 12.608, 15.186], [5.086, 11.19, 15.153], [11.765, 16.774, 15.221], [7.963, 15.326, 15.239], [10.784, 19.346, 15.285], [7.1, 18.133, 15.295], [9.944, 22.173, 15.235], [6.117, 20.782, 15.236], [12.336, 15.322, 17.282], [8.472, 13.962, 17.337], [13.304, 12.608, 17.251], [11.384, 18.062, 17.383], [7.497, 16.688, 17.36], [10.412, 20.828, 17.357], [6.528, 19.452, 17.378], [9.435, 11.233, 17.326], [5.571, 22.187, 17.317], [10.899, 13.288, 17.336], [7.013, 11.902, 17.342], [11.871, 22.868, 17.335], [9.913, 16.058, 17.313], [6.029, 14.65, 17.34], [8.959, 18.758, 17.156], [5.077, 17.396, 17.364], [8.002, 21.461, 17.306], [12.826, 20.118, 17.355], [10.406, 14.65, 19.462], [6.534, 13.28, 19.462], [11.375, 11.911, 19.462], [9.438, 17.388, 19.462], [5.566, 16.019, 19.462], [8.47, 20.126, 19.462], [13.311, 18.757, 19.462], [7.502, 22.865, 19.462], [12.343, 21.496, 19.462], [12.827, 13.965, 19.462], [8.954, 12.596, 19.462], [5.081, 11.226, 19.462], [11.859, 16.703, 19.462], [7.986, 15.334, 19.462], [10.89, 19.442, 19.462], [7.018, 18.073, 19.462], [9.922, 22.18, 19.462], [6.05, 20.811, 19.462], [12.343, 15.334, 21.567], [8.47, 13.965, 21.567], [13.311, 12.596, 21.567], [11.375, 18.073, 21.567], [7.502, 16.703, 21.567], [10.406, 20.811, 21.567], [6.534, 19.442, 21.567], [9.438, 11.226, 21.567], [5.566, 22.18, 21.567], [10.89, 13.28, 21.567], [7.018, 11.911, 21.567], [11.859, 22.865, 21.567], [9.922, 16.019, 21.567], [6.05, 14.65, 21.567], [8.954, 18.757, 21.567], [5.081, 17.388, 21.567], [7.986, 21.496, 21.567], [12.827, 20.126, 21.567]]}, "structure_relaxed_by_DFT": {"cell_angstrom": [[8.714, 0.0, 0.0], [0.0, 12.323, 0.0], [0.0, 0.0, 27.067]], "elements": ["F", "F", "F", "F", "Ba", "Ba", "Ba", "Ba", "F", "F", "F", "F", "F", "F", "F", "F", "Ba", "Ba", "Ba", "Ba", "F", "F", "F", "F", "F", "F", "F", "F", "Ba", "Ba", "Ba", "Ba", "F", "F", "F", "F", "F", "F", "F", "F", "Ba", "Ba", "Ba", "Ba", "F", "F", "F", "F", "Al", "Al", "Al", "Al", "Al", "Al", "Al", "Al", "Al", "Ru", "Ru", "Ru", "Ru", "Ru", "Ru", "Ru", "Ru", "Ru", "Al", "Al", "Al", "Al", "Al", "Al", "Al", "Al", "Al", "Ru", "Ru", "Ru", "Ru", "Ru", "Ru", "Ru", "Ru", "Ru", "Al", "Al", "Al", "Al", "Al", "Al", "Al", "Al", "Al", "Ru", "Ru", "Ru", "Ru", "Ru", "Ru", "Ru", "Ru", "Ru", "Al", "Al", "Al", "Al", "Al", "Al", "Al", "Al", "Al", "Ru", "Ru", "Ru", "Ru", "Ru", "Ru", "Ru", "Ru", "Ru"], "positions_angstrom": [[2.179, 1.425, 5.513], [2.179, 7.587, 5.513], [6.536, 1.425, 5.513], [6.536, 7.587, 5.513], [8.713, 0.0, 5.547], [8.713, 6.162, 5.547], [4.356, 0.0, 5.547], [4.356, 6.162, 5.547], [2.181, 4.732, 5.5], [2.181, 10.894, 5.5], [6.537, 4.732, 5.5], [6.537, 10.894, 5.5], [0.0, 4.621, 7.596], [0.0, 10.783, 7.596], [4.357, 4.621, 7.596], [4.357, 10.783, 7.596], [2.178, 3.081, 7.596], [2.178, 9.242, 7.596], [6.535, 3.081, 7.596], [6.535, 9.242, 7.596], [0.0, 1.54, 7.596], [0.0, 7.702, 7.596], [4.357, 1.54, 7.596], [4.357, 7.702, 7.596], [2.293, 1.525, 9.778], [2.079, 7.73, 9.841], [6.412, 1.564, 9.862], [6.625, 7.709, 9.845], [-0.014, 0.029, 9.795], [0.025, 6.174, 9.816], [4.353, -0.025, 9.77], [4.37, 6.183, 9.826], [2.128, 4.639, 9.813], [2.185, 10.826, 9.739], [6.68, 4.627, 9.866], [6.485, 10.827, 9.722], [9.193, 4.877, 12.538], [8.642, 10.559, 11.616], [4.448, 4.405, 11.635], [4.288, 10.853, 11.905], [2.355, 3.015, 11.881], [2.178, 9.371, 11.901], [6.564, 3.06, 11.982], [6.366, 9.366, 11.879], [0.061, 1.977, 11.491], [-0.147, 7.803, 12.554], [4.411, 1.651, 12.715], [4.282, 7.906, 11.7], [10.401, 14.643, 15.254], [6.52, 13.242, 15.243], [11.377, 11.902, 15.209], [9.332, 17.313, 14.339], [5.535, 16.075, 15.288], [8.493, 20.146, 14.364], [13.305, 18.745, 15.223], [7.524, 22.853, 15.21], [12.338, 21.404, 15.266], [12.83, 13.983, 14.974], [8.953, 12.594, 15.168], [5.086, 11.153, 15.159], [11.75, 16.763, 15.214], [7.969, 15.329, 15.225], [10.687, 19.313, 15.348], [7.149, 18.145, 15.334], [9.927, 22.134, 15.209], [6.13, 20.749, 15.227], [12.333, 15.308, 17.3], [8.471, 13.945, 17.34], [13.305, 12.597, 17.261], [11.415, 18.032, 17.425], [7.48, 16.648, 17.397], [10.425, 20.861, 17.398], [6.498, 19.448, 17.418], [9.433, 11.22, 17.33], [5.571, 22.167, 17.339], [10.895, 13.279, 17.33], [7.009, 11.88, 17.34], [11.878, 22.869, 17.331], [9.904, 16.065, 17.297], [6.026, 14.627, 17.33], [8.971, 18.75, 17.041], [5.076, 17.38, 17.347], [8.0, 21.433, 17.29], [12.815, 20.105, 17.339], [10.4, 14.637, 19.452], [6.528, 13.268, 19.452], [11.369, 11.899, 19.452], [9.432, 17.375, 19.452], [5.56, 16.006, 19.452], [8.464, 20.114, 19.452], [13.305, 18.745, 19.452], [7.496, 22.852, 19.452], [12.337, 21.483, 19.452], [12.821, 13.952, 19.453], [8.948, 12.583, 19.453], [5.075, 11.214, 19.453], [11.853, 16.691, 19.453], [7.98, 15.322, 19.453], [10.884, 19.429, 19.453], [7.012, 18.06, 19.453], [9.916, 22.168, 19.453], [6.044, 20.798, 19.453], [12.337, 15.322, 21.558], [8.464, 13.952, 21.558], [13.305, 12.583, 21.558], [11.369, 18.06, 21.558], [7.496, 16.691, 21.558], [10.4, 20.798, 21.558], [6.528, 19.429, 21.558], [9.432, 11.214, 21.558], [5.56, 22.168, 21.558], [10.884, 13.268, 21.558], [7.012, 11.898, 21.558], [11.853, 22.852, 21.558], [9.916, 16.006, 21.558], [6.044, 14.637, 21.558], [8.948, 18.745, 21.558], [5.075, 17.375, 21.558], [7.98, 21.483, 21.558], [12.821, 20.114, 21.558]]}, "notes_on_the_results": {"warnings": ["The ceramic's top, from which the height is taken, is at its highest F, and 0.81 Å above the bare face's. Of the atoms in its outer 1 Å, 3 of 8 F have risen by 0.63 to 0.81 Å, 1 of 4 Ba has risen by 0.14 Å and 4 of 8 F have sunk by 0.21 to 0.41 Å. The rest have kept their heights within 0.1 Å."]}, "run_times": ["search of a film's placings with PET-MAD (120 atoms): 126 s on 16 vCPUs (AMD EPYC).", "r²SCAN+rVV10 relaxation of a slab, 5 runs (48 to 120 atoms): 50 to 484 s each on 16 vCPUs (AMD EPYC).", "r²SCAN+rVV10 levels of a slab (120 atoms): 68 s on 16 vCPUs (AMD EPYC)."]}